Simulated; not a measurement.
{"formula": "InAsSe3", "space_group": "C2/m", "property": "orbital make-up of the electronic states", "method": {"name": "r²SCAN+rVV10, with Löwdin's projections of the states", "program": "our DFT code", "known_error": "In our tests on 61 crystals, our DFT code and VASP agreed within 0.05 eV on a centre and 1 point on a share nine times in ten, but another choice of orbitals often changes a share by 10 to 60% of itself, and typically moves a centre by 0.1 eV, or by 0.3 for an early metal's d and 0.7 for a metal's p."}, "notes": ["Our DFT code projects the states on free atoms' orbitals, made orthogonal by Löwdin's method, and our own script averages over energy, so counts and shares are approximate.", "A shell's centre is the mean energy of the middle 80% of its filled states, over all its element's atoms, and its marks are the means around their 10% and 90% points. Its count includes its share of the bonds, so a formally empty shell has one too.", "Energies are from the valence-band top, and states are counted down to −17 eV. A shell may have gaps between its marks, so its centre is a mean and needn't be a level. Weight in a distant band can pull a mark far out, and the centre too.", "The shares of the highest filled and the lowest empty state are means over any states that are degenerate with them. Those within 0.3 eV can differ, since a flatter band nearby can outweigh that state.", "The rest of the states lies in shells that aren't named, such as most elements' outer s, or in no orbital, as between the atoms.", "These states are calculated without spin–orbit coupling, which would split In 5p and Se 4p."], "caution": "The crystal's structure or ground state is in some doubt; see the notes after the results.", "structure": {"cell": {"a": 16.908, "b": 3.679, "c": 10.614, "beta": 117.26}, "sites": [["In", "4i", 0.1568, 0, 0.3894], ["As", "4i", 0.441, 0, 0.2337], ["Se", "4i", 0.1451, 0, 0.9233], ["Se", "4i", 0.3182, 0, 0.4097], ["Se", "4i", 0.4313, 0, 0.8148]], "relaxed_in": "r²SCAN+rVV10", "starting_structure": "a calculated one from the Alexandria database"}, "values": {"filled_shells": {"In 5s": {"electrons_per_atom": 1.0, "centre_eV": -6.01, "lower_mark_eV": -12.2, "upper_mark_eV": -3.6}, "In 5p": {"electrons_per_atom": 1.6, "centre_eV": null, "lower_mark_eV": null, "upper_mark_eV": -1.6}, "As 4s": {"electrons_per_atom": 1.8, "centre_eV": -10.83, "lower_mark_eV": -14.9, "upper_mark_eV": -4.2}, "As 4p": {"electrons_per_atom": 2.8, "centre_eV": null, "lower_mark_eV": null, "upper_mark_eV": -1.8}, "Se 4p": {"electrons_per_atom": 4.4, "centre_eV": -2.58, "lower_mark_eV": -5.6, "upper_mark_eV": -0.7}}, "shares_within_0.3_eV_of_the_valence_band_top_percent": {"Se 4p": 96, "In 5p": 1, "As 4p": 1, "the rest": 2}, "shares_within_0.3_eV_of_the_conduction_band_bottom_percent": {"As 4p": 40, "Se 4p": 32, "As 4s": 8, "In 5p": 6, "In 5s": 1, "the rest": 13}, "shares_of_the_highest_filled_state_percent": {"Se 4p": 98, "the rest": 2}, "shares_of_the_lowest_empty_state_percent": {"Se 4p": 35, "As 4p": 34, "As 4s": 10, "In 5p": 6, "In 5s": 2, "the rest": 13}}, "ground_state": {"method": "r²SCAN+rVV10", "program": "our DFT code", "energy_above_hull_meV_per_atom": 102, "magnetic_order": "none"}, "notes_on_the_results": {"notes": ["Part of In 5p lies far down, among the s bands, which pull its lower mark down to −13.6 eV, and can pull its centre too, which comes out at −5.82 eV, so neither is given as a value.", "Part of As 4p lies far down, among the s bands, which pull its lower mark down to −10.5 eV, and can pull its centre too, which comes out at −4.16 eV, so neither is given as a value.", "The remaining notes are on the crystal's structure and ground state.", "In r²SCAN+rVV10, a gap as narrow as this crystal's is often half the real one, or less."]}, "run_times": {"this_property": ["Our DFT code, r²SCAN+rVV10 single point with density of states (10 atoms, 9×9×9 k-mesh, 16×16×16 k-mesh for the density of states): 1.8 min on 16 vCPUs (AMD EPYC)."]}}